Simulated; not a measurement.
{"formula": "Cd3Te2S", "space_group": "P3m1", "property": "orbital make-up of the electronic states", "method": {"name": "r²SCAN+rVV10, with Löwdin's projections of the states", "program": "our DFT code", "known_error": "In our tests on 61 crystals, our DFT code and VASP agreed within 0.05 eV on a centre and 1 point on a share nine times in ten, but another choice of orbitals often changes a share by 10 to 60% of itself, and typically moves a centre by 0.1 eV, or by 0.3 for an early metal's d and 0.7 for a metal's p."}, "notes": ["Our DFT code projects the states on free atoms' orbitals, made orthogonal by Löwdin's method, and our own script averages over energy, so counts and shares are approximate.", "A shell's centre is the mean energy of the middle 80% of its filled states, over all its element's atoms, and its marks are the means around their 10% and 90% points. Its count includes its share of the bonds, so a formally empty shell has one too.", "In our tests against measurement (in arXiv:1505.05245 and arXiv:2007.11150), r²SCAN put the d states of Zn and Cd 1.6 to 3.2 eV too high.", "Energies are from the valence-band top, and states are counted down to −17 eV. A shell may have gaps between its marks, so its centre is a mean and needn't be a level. Weight in a distant band can pull a mark far out, and the centre too.", "The shares of the highest filled and the lowest empty state are means over any states that are degenerate with them. Those within 0.3 eV can differ, since a flatter band nearby can outweigh that state.", "These states are calculated without spin–orbit coupling, which would split Te 5p, and could mix or swap the make-up of the band edges.", "The remaining notes are on the crystal's structure and ground state.", "The ground state's two gaps alone don't show whether spin–orbit coupling has inverted the bands.", "Without spin–orbit coupling, a narrow gap in r²SCAN+rVV10 of a compound of Sb, Te, Hg or Tl can be too wide as well as too narrow.", "With spin–orbit coupling a gap in r²SCAN+rVV10 is usually too narrow, unless the bands are inverted, so it needn't be nearer the real one than the gap without."], "caution": "Some of these results are doubtful; see the notes after them.", "structure": {"cell": {"a": 4.448, "c": 10.931}, "sites": [["Cd", "1a", 0, 0, 0], ["Cd", "1b", "1/3", "2/3", 0.356], ["Cd", "1c", "2/3", "1/3", 0.6456], ["Te", "1a", 0, 0, 0.7436], ["Te", "1b", "1/3", "2/3", 0.0978], ["S", "1c", "2/3", "1/3", 0.4141]], "relaxed_in": "r²SCAN+rVV10", "starting_structure": "a calculated one from the Alexandria database"}, "values": {"filled_shells": {"Cd 4d": {"electrons_per_atom": 10.0, "centre_eV": -8.45, "lower_mark_eV": -8.7, "upper_mark_eV": -8.0}, "Te 5s": {"electrons_per_atom": 1.9, "centre_eV": -10.91, "lower_mark_eV": -11.4, "upper_mark_eV": -7.1}, "Te 5p": {"electrons_per_atom": 5.1, "centre_eV": -2.11, "lower_mark_eV": -4.7, "upper_mark_eV": -0.8}, "S 3p": {"electrons_per_atom": 5.2, "centre_eV": -2.85, "lower_mark_eV": -5.1, "upper_mark_eV": -1.5}}, "shares_within_0.3_eV_of_the_valence_band_top_percent": {"Te 5p": 90, "Cd 4d": 4, "S 3p": 2, "the rest": 3}, "shares_within_0.3_eV_of_the_conduction_band_bottom_percent": {"Te 5p": 10, "Te 5s": 8, "S 3p": 4, "the rest": 77}, "shares_of_the_highest_filled_state_percent": {"Te 5p": 91, "Cd 4d": 4, "S 3p": 3, "the rest": 2}, "shares_of_the_lowest_empty_state_percent": {"Te 5s": 11, "Te 5p": 4, "the rest": 85}}, "ground_state": {"method": "r²SCAN+rVV10", "program": "our DFT code", "energy_above_hull_meV_per_atom": 45, "magnetic_order": "none"}, "notes_on_the_results": {"notes": ["At the conduction-band bottom the band is so light that few k-points lie near it, so the shares within 0.3 eV of it may be off by 10 points.", "The rest of the states lies in shells that aren't named, such as most elements' outer s, or in no orbital, as between the atoms. At the conduction-band bottom it is so large that the named shells are a poor description. Most metals' empty p shells aren't projected on, so their neighbours' counts and shares take in part of that weight."]}, "run_times": {"this_property": ["Our DFT code, r²SCAN+rVV10 single point with density of states (6 atoms, 192 k-points, 1,125-point k-mesh for the density of states): 12 s on 16 vCPUs (AMD EPYC)."]}}